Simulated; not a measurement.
{"title": "an adsorbed RuF taking F from the terrace, and leaving as RuF₂, on Ru(0001) with 1 F on the cell's terrace", "sort": "a metal adatom's uptake of a ligand, and its desorption", "process": "chemical etching, by neutral molecules or atoms in a vacuum, with no ions, light or solvent", "equation": "*RuF + *F → RuF₂(g)", "notation": "A star marks an atom or group that is bound to the metal, and (g) one molecule in the gas. The adatom is written with every ligand that touches it, whether or not that also touches the terrace.", "surface": "Ru(0001), with one Ru adatom as *RuF, and 1 further F on the terrace in each cell (1.0 per nm²). A learned potential relaxed 240 arrangements, and DFT 3 of the lowest that have just those ligands on the adatom, a further F near it and a whole terrace. The lowest that kept those ligands and the terrace in DFT is used, and another form may be lower.", "series": [{"series": "A metal's adatom takes a ligand from the terrace and desorbs (the element that it takes: F; the atoms of that element that it already has: 1; its other ligands, which are O atoms: 0; the atoms of that element on the cell's terrace: 1)", "what_changes": "the metal and its face", "here": "Ru on Ru(0001)"}, {"series": "A metal's adatom takes a ligand from the terrace and desorbs (the metal and its face: Ru on Ru(0001); the atoms of that element that it already has: 1; its other ligands, which are O atoms: 0; the atoms of that element on the cell's terrace: 1)", "what_changes": "the element that it takes", "here": "F"}, {"series": "A metal's adatom takes a ligand from the terrace and desorbs (the metal and its face: Ru on Ru(0001); the element that it takes: F; its other ligands, which are O atoms: 0; the atoms of that element on the cell's terrace: 1)", "what_changes": "the atoms of that element that it already has", "here": 1}, {"series": "A metal's adatom takes a ligand from the terrace and desorbs (the metal and its face: Ru on Ru(0001); the element that it takes: F; the atoms of that element that it already has: 1; the atoms of that element on the cell's terrace: 1)", "what_changes": "its other ligands, which are O atoms", "here": 0}, {"series": "A metal's adatom takes a ligand from the terrace and desorbs (the metal and its face: Ru on Ru(0001); the element that it takes: F; the atoms of that element that it already has: 1; its other ligands, which are O atoms: 0)", "what_changes": "the atoms of that element on the cell's terrace", "here": 1}], "method": {"slab": "The slab was cut from the bulk crystal, with 4 atomic layers. The lowest 2 are held at the bulk's places. For this record DFT relaxed all but the 32 held atoms of the slab's 67 (Ru₆₅F₂), in a periodic cell of 10.79 by 10.79 Å at 120° (1.01 nm²) that is 22.5 Å high.", "dft": "Plane-wave PAW DFT in our DFT code, with a cutoff of 570 eV (around which the plane waves fade out), a 3×3 mesh of k-points shifted from Γ by 0.5 and 0.5 of a step, Gaussian smearing of 0.2 eV and a dipole correction. Each gas is one molecule in a box, at the same cutoff. Structures were converged on r²SCAN+rVV10's own forces, to 0.03 eV/Å unless a doubt says otherwise, by our optimiser, in which a learned potential only chooses the next point. Each energy is then a single point with a search for lower electronic states, magnetic ones included. The values in rev-vdW-DF2 and RPBE are such single points on r²SCAN+rVV10's structures, and not those methods' own minima or saddles. RPBE has no dispersion term, so can put a state that dispersion binds, as it does a large adsorbed molecule, far too high. VASP 6.6.1 repeated r²SCAN+rVV10's single points, with its own PAW datasets and a cutoff of 600 eV.", "search": "Paths were searched with the potential PET-MAD (PET-MAD-S 1.6, learned from r²SCAN without spin), with D3(BJ) added. From 2 choices of reacting atoms it relaxed 95 poses with the bonds half made, tried to climb from 2 of them to saddles, and drove the bonds from 10 other starts, and found 11 paths, repeats included. The choices were of these sorts: with F pulled along the terrace; with F pulled off the terrace. 4 of the lowest paths were then tried in DFT. The record gives the lowest, preferring those without side reactions. Each saddle has a negative curvature in DFT, and was followed down on both sides. A lower path, or another reaction altogether, may exist. Beside those counts, a second search from 22 new starts, with another learned potential, offered DFT two further paths. The path that is given came from it. A further search with the first potential set a terrace's F down all around the group, and pulled it in from 3 places where it came to rest. That gave no path, or none that looked clearly better, for DFT to follow. Lastly, a learned potential tried 232 hops, turns and uptakes, in search of a lower route, with any minima that the terrace's symmetry or an exchange of like atoms relates taken as one. That gave none.", "zero_point_terms": "They are harmonic, from the vibrations of 9 atoms at and around the reacting bonds, with all the others held.", "warnings": "The optimiser's points go through the program's interface for dynamics, which can warn of a trajectory's energy whenever the search jumps to an unrelated structure. A real change of electronic state at a given structure shows against its single point, and is then listed as a doubt."}, "known_errors": ["This sort of step hasn't been checked against measurements. In a related check of 14 measured bonds of H, O, Cl and I atoms to metals, r²SCAN+rVV10 overbound by a mean 12% (28% in the four with a halogen), where RPBE erred by 5%.", "In 25 such steps whose site and path were searched again, from other seeds and harder, the barrier moved by a mean 0.09 eV (16%). It fell by 0.1 to 0.2 eV in four, and rose by 0.1 to 0.5 eV in six. ", "Energies are electronic ones, extrapolated to no smearing, with no zero-point, thermal or entropy terms and no spin–orbit coupling. They hold for this slab and coverage, and the slab's size wasn't varied for this case.", "The adatom stands for one that a step edge, an ion or earlier etching has supplied, and the cost of making it isn't included. Real metals often etch through a thicker reacted layer, or as dimers and trimers, which weren't calculated."], "doubts": ["The leaving molecule has an open shell, for which semilocal DFT without spin–orbit coupling is less sure. That bears only on the energies to the gas."], "reacting_bonds": {"mechanism_searched": "The adatom binds one more F, which may also stay bound to the terrace. The path ends at the adsorbed RuF₂, if that has a minimum, and the desorption is then given only as an energy.", "bonds_to_form": ["Ru65–F67"], "bonds_free_to_break_or_stay": ["Ru61–F67", "Ru64–F67"]}, "outcome": "Two saddles were found on the path. The step's largest rise is from the surface before the step to the products apart. The barrier counts from before a move of 1.6 Å to the path's start, whose own saddle wasn't located. At the path's end the new ligand is on 1 terrace atom.", "values": [{"quantity": "barrier", "definition": "The energy of saddle 2 less that of the surface before the step. It's the path's largest rise from a minimum to a later saddle. The path itself starts 0.07 eV above the latter, and no barrier between those two was calculated.", "eV": {"r²SCAN+rVV10": 0.55, "rev-vdW-DF2": 0.53, "RPBE": 0.53, "r²SCAN+rVV10 in VASP": 0.55}, "agreement": "The slab's 2 methods with dispersion span 0.02 eV, or 4% of r²SCAN+rVV10's value.", "zero_point_term_to_add_eV": {"r²SCAN+rVV10": -0.01}}, {"quantity": "reverse barrier", "definition": "The energy of saddle 2 less that of the path's end. It's the largest such rise on the way back from the path's end, from a minimum that has the new bond, and before any clearly lower one that lacks it.", "eV": {"r²SCAN+rVV10": 0.18, "rev-vdW-DF2": 0.16, "RPBE": 0.19, "r²SCAN+rVV10 in VASP": 0.18}, "agreement": "The slab's 2 methods with dispersion span 0.02 eV, or 11% of r²SCAN+rVV10's value.", "zero_point_term_to_add_eV": {"r²SCAN+rVV10": -0.02}}, {"quantity": "largest rise", "definition": "Each method's own largest rise from one state to a later one, between the reactants and the products, among the states that it calculated. In r²SCAN+rVV10 it's from the surface before the step to the products apart.", "eV": {"r²SCAN+rVV10": 4.26, "rev-vdW-DF2": 4.57, "RPBE": 3.31, "r²SCAN+rVV10 in VASP": 4.26}, "agreement": "The slab's 2 methods with dispersion span 0.31 eV, or 7% of r²SCAN+rVV10's value.", "zero_point_term_to_add_eV": {"r²SCAN+rVV10": -0.03}}, {"quantity": "reaction energy", "definition": "The energy of the products apart less that of the surface before the step. It's negative where the step releases energy. The surface after was relaxed from this path's end, and may not be in its lowest form.", "eV": {"r²SCAN+rVV10": 4.26, "rev-vdW-DF2": 4.57, "RPBE": 3.31, "r²SCAN+rVV10 in VASP": 4.26}, "agreement": "The slab's 2 methods with dispersion agree on the sign, and span 0.31 eV, or 7% of r²SCAN+rVV10's value. RPBE, without dispersion, has the same sign as r²SCAN+rVV10.", "zero_point_term_to_add_eV": {"r²SCAN+rVV10": -0.03}}, {"quantity": "reaction energy before anything leaves", "definition": "The energy of the path's end less that of the surface before the step. The path's end may not be the adsorbed product's lowest form.", "eV": {"r²SCAN+rVV10": 0.37, "rev-vdW-DF2": 0.37, "RPBE": 0.34, "r²SCAN+rVV10 in VASP": 0.37}, "agreement": "The slab's 2 methods with dispersion agree on the sign, and span 0.00 eV, or 0% of r²SCAN+rVV10's value. RPBE, without dispersion, has the same sign as r²SCAN+rVV10.", "zero_point_term_to_add_eV": {"r²SCAN+rVV10": 0.01}}, {"quantity": "desorption energy of what leaves", "definition": "The energy of the products apart less that of the path's end. It includes the surface's relaxation afterwards, and no barrier to it was searched for. The path's end may not be the adsorbed product's lowest form.", "eV": {"r²SCAN+rVV10": 3.9, "rev-vdW-DF2": 4.2, "RPBE": 2.97, "r²SCAN+rVV10 in VASP": 3.89}, "agreement": "The slab's 2 methods with dispersion agree on the sign, and span 0.30 eV, or 8% of r²SCAN+rVV10's value. RPBE, without dispersion, has the same sign as r²SCAN+rVV10.", "zero_point_term_to_add_eV": {"r²SCAN+rVV10": -0.04}}, {"quantity": "reaction energy to the lowest adsorbed product found", "definition": "The energy of the lowest adsorbed product found, less that of the surface before the step. It came from a later check, which compared the minima that DFT had already met with any new ones that a learned potential proposed and DFT relaxed. No path to it is given. In it the adatom is on 3 terrace atoms, and has F at 1.98 Å (on 1 terrace atom) and F at 1.98 Å (on 1 terrace atom). r²SCAN+rVV10 chose that product, and in rev-vdW-DF2 and RPBE the path's end is lower.", "eV": {"r²SCAN+rVV10": 0.29}}, {"quantity": "desorption energy from the lowest adsorbed product found", "definition": "The energy of the products apart less that of this adsorbed product. No barrier to it was searched for. r²SCAN+rVV10 chose that product, and in rev-vdW-DF2 and RPBE the path's end is lower.", "eV": {"r²SCAN+rVV10": 3.98, "rev-vdW-DF2": 4.1, "RPBE": 2.74}, "agreement": "The slab's 2 methods with dispersion agree on the sign, and span 0.12 eV, or 3% of r²SCAN+rVV10's value. RPBE, without dispersion, has the same sign as r²SCAN+rVV10."}], "rate_constants": {"about": "log₁₀ of rates in s⁻¹ over one saddle at one site, by harmonic transition-state theory. Each takes its method's energies, and r²SCAN+rVV10's quantum vibrations of the atoms that the zero-point terms cover, with those under 50 cm⁻¹ raised to that. The spread is that of the methods with dispersion. It isn't the whole error, since tunnelling, other paths, anharmonic motion and the other atoms' entropy are left out. None is given where a barrier is too low for the theory, or from a molecule that the method binds by under 3kT. They haven't been checked against measurements, and aren't rates of growth or etching.", "tables": [{"of": "From the surface before the step over saddle 2. The products lie above this saddle, so the whole step can be far slower.", "rates": [{"celsius": 25, "log10_per_second": {"r²SCAN+rVV10": 3.4, "rev-vdW-DF2": 3.6, "RPBE": 3.7}, "spread_in_decades": 0.2}, {"celsius": 250, "log10_per_second": {"r²SCAN+rVV10": 7.3, "rev-vdW-DF2": 7.5, "RPBE": 7.5}, "spread_in_decades": 0.2}, {"celsius": 600, "log10_per_second": {"r²SCAN+rVV10": 9.4, "rev-vdW-DF2": 9.5, "RPBE": 9.5}, "spread_in_decades": 0.1}]}, {"of": "Backwards from the path's end over saddle 2.", "rates": [{"celsius": 25, "log10_per_second": {"r²SCAN+rVV10": 9.9, "rev-vdW-DF2": 10.3, "RPBE": 9.8}, "spread_in_decades": 0.4}, {"celsius": 250, "log10_per_second": {"r²SCAN+rVV10": 11.2, "rev-vdW-DF2": 11.4, "RPBE": 11.1}, "spread_in_decades": 0.2}, {"celsius": 600, "log10_per_second": {"r²SCAN+rVV10": 11.9, "rev-vdW-DF2": 12.0, "RPBE": 11.8}, "spread_in_decades": 0.1}]}]}, "states": {"about": "All of these are r²SCAN+rVV10's, unless a key names another method. An atom's number is its place in the cell, and a bonded neighbour is any atom within about 1.3 times the sum of the covalent radii, which at a saddle can be a mere contact. Energies count from the surface before the step, with any arriving gas far away. An imaginary wavenumber is from DFT's curvature along a direction that the optimiser's model gave, so its size is a lower limit. Atoms' moments are Hirshfeld's. Where a molecule has no bound empty level, its LUMO is a state of its box. A d band's centre is taken from 10 eV below the Fermi level to 5 eV above. The dipole is the whole cell's, and is positive where its positive end is on top.", "in_order": [{"state": "the surface before the step", "is": "a minimum", "energy_eV": 0.0, "lengths_Å": {"Ru65–F67": 4.17, "Ru61–F67": 2.24, "Ru64–F67": 2.22}, "bonded_neighbours_Å": {"Ru61": "F67 2.24, 9 Ru at 2.58 to 2.73", "Ru64": "F67 2.22, 9 Ru at 2.57 to 2.74", "Ru65": "F66 1.85, Ru50 2.36, Ru55 2.37, Ru54 2.38", "F67": "Ru64 2.22, Ru61 2.24, Ru49 2.27"}, "bader_charges_e": {"Ru61": 0.13, "Ru64": 0.14, "Ru65": 0.42, "F67": -0.67}, "work_function_eV": 5.82, "d_band_centres_from_the_fermi_level_eV": {"Ru61": -1.72, "Ru64": -1.72, "Ru65": -1.64}, "dipole_e_Å": -0.37}, {"state": "the path's start", "is": "a minimum", "energy_eV": 0.07, "lengths_Å": {"Ru65–F67": 4.73, "Ru61–F67": 3.57, "Ru64–F67": 2.23}, "other_bonds_since_the_reactants": "Ru52–F67 formed"}, {"state": "saddle 1", "is": "a saddle", "energy_eV": 0.1, "lengths_Å": {"Ru65–F67": 4.5, "Ru61–F67": 3.82, "Ru64–F67": 2.65}, "angles_deg": {"Ru61–F67–Ru65": 65, "Ru64–F67–Ru65": 108}, "imaginary_wavenumber_per_cm": 71, "bonded_neighbours_Å": {"Ru61": "9 Ru at 2.56 to 2.72", "Ru64": "9 Ru at 2.56 to 2.73", "Ru65": "F66 1.85, Ru55 2.37, Ru54 2.37, Ru50 2.38", "F67": "Ru52 2.15, Ru49 2.16"}, "bader_charges_e": {"Ru61": -0.04, "Ru64": 0.05, "Ru65": 0.42, "F67": -0.66}, "work_function_eV": 5.83, "dipole_e_Å": -0.38, "other_bonds_since_the_reactants": "Ru52–F67 formed"}, {"state": "intermediate 1", "is": "a minimum", "energy_eV": -0.01, "lengths_Å": {"Ru65–F67": 4.19, "Ru61–F67": 4.49, "Ru64–F67": 3.57}, "other_bonds_since_the_reactants": "Ru52–F67 and Ru53–F67 formed"}, {"state": "saddle 2", "is": "a saddle", "energy_eV": 0.55, "lengths_Å": {"Ru65–F67": 2.27, "Ru61–F67": 4.38, "Ru64–F67": 4.76}, "angles_deg": {"Ru61–F67–Ru65": 76, "Ru64–F67–Ru65": 110}, "imaginary_wavenumber_per_cm": 121, "bonded_neighbours_Å": {"Ru61": "9 Ru at 2.57 to 2.72", "Ru64": "9 Ru at 2.56 to 2.72", "Ru65": "F66 1.86, F67 2.27, Ru55 2.32, Ru50 2.33, Ru54 2.53", "F67": "Ru54 2.12, Ru65 2.27"}, "bader_charges_e": {"Ru61": -0.05, "Ru64": -0.04, "Ru65": 0.62, "F67": -0.67}, "work_function_eV": 5.85, "dipole_e_Å": -0.38, "other_bonds_since_the_reactants": "Ru54–F67 formed"}, {"state": "the path's end", "is": "a minimum", "energy_eV": 0.37, "lengths_Å": {"Ru65–F67": 2.03, "Ru61–F67": 5.21, "Ru64–F67": 5.82}, "bonded_neighbours_Å": {"Ru61": "9 Ru at 2.57 to 2.71", "Ru64": "9 Ru at 2.57 to 2.71", "Ru65": "F66 1.87, F67 2.03, Ru55 2.32, Ru50 2.32, Ru54 2.57", "F67": "Ru65 2.03, Ru54 2.13"}, "bader_charges_e": {"Ru61": -0.05, "Ru64": -0.05, "Ru65": 0.72, "F67": -0.63}, "work_function_eV": 5.9, "dipole_e_Å": -0.4, "other_bonds_since_the_reactants": "Ru54–F67 formed, and Ru49–F67 parted"}, {"state": "the surface after the step", "is": "a minimum", "bonded_neighbours_Å": {"Ru61": "9 Ru at 2.57 to 2.70", "Ru64": "9 Ru at 2.57 to 2.70"}, "bader_charges_e": {"Ru61": -0.06, "Ru64": -0.06}, "work_function_eV": 5.15, "dipole_e_Å": 0.02}, {"state": "the leaving gas", "is": "a molecule of RuF₂", "lengths_Å": {"Ru65–F67": 1.87}, "bonded_neighbours_Å": {"Ru65": "F66 1.87, F67 1.87", "F67": "Ru65 1.87"}, "bader_charges_e": {"Ru65": 1.27, "F67": -0.64}, "moments_muB": {"molecule": 4.0, "Ru65": 3.52, "F66": 0.24, "F67": 0.24}, "homo_lumo_gap_eV": {"r²SCAN+rVV10": 1.95}}]}, "structures": {"about": "Positions in Å of the reacting groups and the atoms that hold them, with the vacuum along +z. The minima and saddles are r²SCAN+rVV10's. The slab is periodic in its plane, so two bonded atoms may be printed a cell apart.", "the path's start": "Ru49 1.35 0.74 12.32; Ru50 -0.10 3.07 12.36; Ru52 2.69 -1.55 12.32; Ru54 2.79 3.07 12.36; Ru55 1.34 5.57 12.36; Ru61 -1.38 0.80 12.30; Ru64 0.00 -1.55 12.32; Ru65 1.35 3.91 14.05; F66 1.35 3.94 15.90; F67 1.34 -0.82 13.94", "saddle 1": "Ru49 1.35 0.73 12.33; Ru50 -0.10 3.06 12.36; Ru52 2.69 -1.54 12.32; Ru54 2.79 3.07 12.36; Ru55 1.35 5.57 12.37; Ru61 -1.37 0.79 12.30; Ru64 -0.01 -1.56 12.30; Ru65 1.35 3.90 14.05; F66 1.35 3.92 15.90; F67 1.76 -0.58 14.00", "saddle 2": "Ru49 1.37 0.75 12.32; Ru50 -0.13 3.06 12.33; Ru52 2.70 -1.57 12.30; Ru54 2.77 3.05 12.38; Ru55 1.34 5.58 12.36; Ru61 -1.36 0.78 12.31; Ru64 -0.01 -1.56 12.30; Ru65 1.12 4.01 14.05; F66 0.78 4.20 15.87; F67 2.34 2.10 14.23", "the path's end": "Ru49 1.34 0.73 12.30; Ru50 -0.12 3.05 12.36; Ru52 2.70 -1.56 12.30; Ru54 2.78 3.07 12.38; Ru55 1.34 5.59 12.36; Ru61 -1.35 0.79 12.31; Ru64 -0.01 -1.55 12.30; Ru65 1.09 4.04 14.07; F66 0.59 4.33 15.84; F67 2.81 3.04 14.51"}, "run_times": ["search for an adatom's site with the learned potential PET-MAD and D3(BJ), 2 runs (67 atoms): 308 to 812 s each on 16 vCPUs (AMD EPYC, Intel Xeon).", "r²SCAN+rVV10 relaxation in our DFT code, with the learned potential PET-MAD choosing the steps, 11 runs (64 to 67 atoms): 142 to 1,447 s each on 16 vCPUs (AMD EPYC, AMD EPYC 9755, Intel Xeon).", "r²SCAN+rVV10 single point in our DFT code, with a search for lower electronic states, 16 runs (64 to 67 atoms): 553 to 2,433 s each on 16 vCPUs (AMD EPYC, AMD EPYC 9755, Intel Xeon).", "r²SCAN+rVV10 relaxations of a molecule in our DFT code, from several shapes and spins (3 atoms): 2,332 s on 8 vCPUs (Intel Xeon).", "search for the step's paths with the learned potential PET-MAD and D3(BJ) (67 atoms): 658 s on 16 vCPUs (AMD EPYC).", "starts for a second search with the learned potential PET-MAD and D3(BJ) (67 atoms): 157 s on 8 vCPUs (Intel Xeon).", "searches for saddles and their ends with a learned potential, and not DFT, 6 runs (67 atoms): 24 to 77 s each on one shared H100.", "single points on a second search's paths with the learned potential PET-MAD and D3(BJ) (67 atoms): 44 s on 4 vCPUs (AMD EPYC).", "r²SCAN+rVV10 search for saddles and their ends in our DFT code, with the learned potential PET-MAD choosing the steps (67 atoms): 4,695 s on 16 vCPUs (AMD EPYC).", "r²SCAN+rVV10 relaxation of a molecule in our DFT code, with the learned potential PET-MAD choosing the steps, 2 runs (3 atoms): 42 to 48 s each on 8 vCPUs (AMD EPYC).", "r²SCAN+rVV10 single point of a molecule in our DFT code, with a search for lower electronic states, 2 runs (3 atoms): 30 s each on 8 vCPUs (AMD EPYC).", "rev-vdW-DF2 single point of a molecule in our DFT code, with a search for lower electronic states (3 atoms): 23 s on 8 vCPUs (AMD EPYC).", "RPBE single point of a molecule in our DFT code, with a search for lower electronic states (3 atoms): 12 s on 8 vCPUs (AMD EPYC).", "rev-vdW-DF2 single point in our DFT code, with a search for lower electronic states, 2 runs (67 atoms): 378 to 699 s each on 16 vCPUs (AMD EPYC, AMD EPYC 9755).", "RPBE single point in our DFT code, with a search for lower electronic states, 2 runs (67 atoms): 300 to 668 s each on 16 vCPUs (AMD EPYC, AMD EPYC 9755).", "rev-vdW-DF2 single points on 4 structures in our DFT code, with a search for lower electronic states (67 atoms): 1,168 s on 16 vCPUs (AMD EPYC).", "RPBE single points on 4 structures in our DFT code, with a search for lower electronic states (67 atoms): 1,155 s on 16 vCPUs (AMD EPYC).", "r²SCAN+rVV10 force constants by finite differences in our DFT code, 5 runs (64 to 67 atoms): 1,511 to 3,305 s each on 16 vCPUs (AMD EPYC, Intel Xeon).", "r²SCAN+rVV10 force constants by finite differences in our DFT code (3 atoms): 117 s on 8 vCPUs (AMD EPYC).", "search for paths from an adatom's other sides with the learned potential PET-MAD and D3(BJ) (67 atoms): 539 s on 16 vCPUs (AMD EPYC).", "relaxations with a learned potential, and not DFT (67 atoms): 1 s on one shared H100."]}